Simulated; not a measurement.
{"formula": "AgCuF3", "space_group": "I4/mmm", "property": "effective masses", "method": {"name": "r²SCAN without spin–orbit coupling or phonons, as the bare bands' conductivity masses, averaged over each edge's carriers at 300 K", "program": "The DFT code and BoltzTraP2 26.3.1", "known_error": "We have no test on magnets, whose masses depend strongly on the functional."}, "notes": ["A carrier's mass is the harmonic mean over directions.", "The distance to the next band is the least at one k-point, among the states within 0.1 eV of the edge.", "A density-of-states mass is that of one band with both spins which would hold as many carriers.", "The moments are held in their order, which a real crystal may have lost at 300 K. Another order, even of nearly the same energy, can halve or double a heavy mass.", "Values are capped at 50 mₑ. A heavier mass is only rough, and the interpolation's noise can make it far too light.", "Coordinates of k are in the reciprocal axes of the conventional cell.", "The remaining notes are on the crystal's structure and ground state.", "r²SCAN can choose the wrong magnetic order, or give one to a crystal that really has none."], "caution": "Some of these results are doubtful; see the notes after them.", "values": {"electron_mass_mₑ": 1.9, "electron_masses_by_direction_mₑ": {"in the ab plane": 1.6, "along c": 3.4}, "electron_density_of_states_mass_mₑ": 1.3, "effective_density_of_conduction_states_at_300_K_per_cm3": 3.8e+19, "conduction_bottom_at": "zone-boundary point k = (0, 0, 1)", "distance_to_the_next_conduction_band_of_its_spin_eV": 1.9, "distance_to_the_conduction_bottom_of_the_other_spin_eV": 0.33, "hole_mass_mₑ": 1.5, "hole_masses_by_direction_mₑ": {"in the ab plane": 0.99, "along c": "over 50"}, "hole_density_of_states_mass_mₑ": 3.0, "effective_density_of_valence_states_at_300_K_per_cm3": 1.3e+20, "valence_top_at": "Γ", "distance_to_the_next_valence_band_of_its_spin_eV": 1.33, "distance_to_the_valence_top_of_the_other_spin_eV": 0.24}, "structure": {"cell": {"a": 5.573, "c": 8.079}, "sites": [["Ag", "4d", 0, 0.5, 0.25], ["Cu", "2a", 0, 0, 0], ["Cu", "2b", 0, 0, 0.5], ["F", "4e", 0, 0, 0.23], ["F", "8h", 0.2592, 0.2592, 0]], "relaxed_in": "r²SCAN", "starting_structure": "a calculated one from the Alexandria database"}, "ground_state": {"method": "r²SCAN", "program": "dft", "energy_above_hull_meV_per_atom": 41, "magnetic_order": "ferrimagnetic", "kind_of_order_is_decided_in_this_method": false}, "notes_on_the_results": {"notes": ["The valence band comes within 0.02 eV of its top at the zone-boundary point k = (0, 0, 1) too.", "Holes, whose edge lies at Γ: 0.99 mₑ in the ab plane and over 21000 along c, with a harmonic mean of 1.48. Their band comes within 0.02 eV of that edge at the zone-boundary point k = (0, 0, 1), where the gap counts as direct. Their density-of-states mass, that of one band with both spins which would hold as many carriers as all their valleys do, is 2.98 mₑ. At the edge's own wavevector, the next band of its spin lies 1.45 eV lower. Among the states within 0.1 eV of the edge, that vertical distance falls to about 1.33 eV. The other spin's edge lies about 0.24 eV lower.", "HSE06 puts the conduction bottom at Γ, so the electrons' masses may differ from these.", "The gap of these bands, 0.33 eV, is well under HSE06's, 2.73, but HSE06 can overstate the gaps of such compounds, so either may be the nearer.", "The remaining notes are on the crystal's structure and ground state.", "The crystal's relaxation began in space group Pm-3m with 5 atoms in the primitive cell, and didn't keep that symmetry.", "The crystal lies 41 meV per atom above another structure of this formula, one from the Materials Project in space group P-1.", "Its opposed Cu moments are equal, as in an antiferromagnet, and it counts as ferrimagnetic only because no symmetry relates their sites.", "Against the structure on which the magnetic orders were first compared, the lowest one's relaxation strains the crystal by up to 2.3% and shifts atoms by up to 0.16 Å.", "Without a U, the gap in r²SCAN of a compound with moments on an open d shell can be several times too narrow."]}, "run_times": {"this_property": ["r²SCAN single point with band energies, 5 runs (10 atoms, 7×7×7 k-mesh, spin-polarised): from 9 s (bands at 50 k-points) to 32 s (bands at 320 k-points) on 16 vCPUs (Intel Xeon), summing to 97 s.", "r²SCAN single point with band energies (10 atoms, 7×7×7 k-mesh, bands at 1 k-point, spin-polarised): 15 s on 4 vCPUs (Intel Xeon).", "BoltzTraP2, band interpolation and Boltzmann transport (10 atoms, 4 bands, 388 irreducible k-points): 5 s on 4 vCPUs (AMD EPYC).", "Together these used 27 vCPU-minutes."]}}